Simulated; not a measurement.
{"title": "Diffusion of Ir through Al₃Sc, by Al vacancies", "series": ["Guests in Al₃Sc, on the Al site", "Ir in intermetallic compounds, on a host atom's site"], "method": "Plane-wave PAW DFT in our DFT code, in a neutral periodic cell of the ideal crystal, of fixed size, at 0 K, with no zero-point energy or spin–orbit coupling. The learned potential PET-OMat-S 1.0 proposed starting structures, and gives none of the values. r²SCAN relaxed them with quicker settings: a 2×2×2 k-mesh, a smearing of 0.2 eV, coarser grids, larger cores for a host's late metals, and plane waves that fade out around 390 eV. r²SCAN's energies are single points at those structures, on a 6×6×6 mesh (interpolated from a coarser one) with that cutoff at 570 eV and a search for lower electronic and magnetic states, and are extrapolated from a smearing of 0.1 eV to none. PBEsol, RPBE and optB86b-vdW gave single points on the coarse mesh, with spin only where r²SCAN has moments and with those structures stretched to each one's own lattice, and take r²SCAN's correction for the mesh.", "search": "The potential found 13 forms and tried 73 paths between them. r²SCAN then made 14 relaxations, screened the saddles that could matter by single points, and made 5 climbing-image elastic bands, from bent starts. No saddle's vibrations were calculated. The search allows one vacancy, within 5.3 Å of the guest, and at most one host atom on a wrong site, so it leaves out clusters of vacancies. This is diffusion through the perfect lattice, while in a real film grain boundaries are often much faster.", "definitions": "The migration barrier is the highest saddle of the lowest path found on which the guest can travel without end, over the defect's lowest form. The pair has to travel as a whole, so the vacancy must also get round the guest, or leave it and come back. A binding energy is positive where the two attract. The activation energies are the highest saddle over the lone guest on its site, with and without the cost of making the vacancy, and hold at low temperature while few guests are paired. But where a vacancy costs less than the binding energy, most guests on these sites are paired in equilibrium, so the one with equilibrium vacancies counts from the pair, and equals the migration barrier. Clusters aren't allowed for. A guest that prefers another sort of site has to pay that difference too. A removed host atom goes to a reservoir at either of two limits. Each is where the host meets that pure element (face-centred cubic Al; hexagonal close-packed Sc) or, if that comes first, where the other element's vacancies cost nothing. Each method has its own limits, which are named as in r²SCAN. These are outer bounds, which ignore antisites, the host's other compounds and any that the guest would form. A relaxation volume is by how much the defect would swell a free crystal, and directions are on the conventional cell's three axes.", "known_errors": "Against measurements, the main method's activation energies with equilibrium vacancies, taken at a pure element's chemical potential or midway between the two and not at these records' narrower limits, were 51% off on average (2.25 eV, and at worst 101% too high, for Mo in MoSi₂) for 10 cases in TiC, ZrC, NbC, NiAl, MoSi₂, TiSi₂, CoSi₂ and TiN, and 9 were too high. That misses our mark for the values. The other functionals erred alike. The cell's size and the search's limits explain a part. The rest, which wasn't tested, is probably that real samples are off stoichiometry, and diffuse by clusters of defects or along boundaries. So diffusion in a real film may be many decades faster. The barrier wasn't checked apart from the other terms. In tests, a final mesh 1.6 times as dense moved 9 barriers by 0.01 eV on average (0.4% of their size, and 0.03 eV at most), and 21 vacancies' formation energies by 0.03 eV on average (1.4% of their size, and 0.13 eV at most). Cells of twice the size moved 14 barriers by 0.09 eV on average (3.0% of their size, and 0.39 eV at most), and 12 vacancies' formation energies by 0.07 eV on average (2.3% of their size, and 0.29 eV at most). VASP in our DFT code's place moved 7 barriers by 0.01 eV on average (0.3% of their size, and 0.02 eV at most), and 4 vacancies' formation energies by 0.01 eV on average (0.3% of their size, and 0.02 eV at most). The search can miss a lower path or form. Of 53 routes that a test searched again, twice as hard and with other potentials, 4 ended with a saddle or a resting form over 0.1 eV lower, and 2 with one that much higher, by up to 23% of the barrier. Binding energies are less sure in proportion. The denser mesh moved 7 of them by 0.03 eV on average (9% of their size, and 0.06 eV at most), and the larger cells moved 10 by 0.04 eV (10%, and 0.14 eV at most).", "host": {"name": "Al₃Sc", "structure": "Cu₃Au type", "space_group": "Pm-3m (221)", "r²SCAN lattice constants, Å": [4.087, 4.087, 4.087], "r²SCAN bulk modulus, GPa": 94, "supercell": "108 sites, at least 12.26 Å from their images", "formation energy, eV per atom": {"r²SCAN": -0.49, "PBEsol": -0.47, "RPBE": -0.44, "optB86b-vdW": -0.48}, "r²SCAN mean Bader charges, e": {"Al": -0.42, "Sc": 1.26}, "r²SCAN chemical potentials, in eV from the pure elements'": {"Al-rich": {"Al": 0.0, "Sc": -1.97}, "Sc-rich": {"Al": -0.66, "Sc": 0.0}}}, "values": {"migration barrier, eV": {"r²SCAN": 1.91, "PBEsol": 1.92, "RPBE": 1.69, "optB86b-vdW": 1.79}, "vacancy's formation energy, eV": {"against pure Al": {"r²SCAN": 1.51, "PBEsol": 1.57, "RPBE": 1.35, "optB86b-vdW": 1.45}, "Al-rich": {"r²SCAN": 1.51, "PBEsol": 1.57, "RPBE": 1.35, "optB86b-vdW": 1.45}, "Sc-rich": {"r²SCAN": 0.86, "PBEsol": 0.94, "RPBE": 0.76, "optB86b-vdW": 0.81}}, "activation energy with equilibrium vacancies, eV": {"Al-rich": {"r²SCAN": 3.51, "PBEsol": 3.57, "RPBE": 3.11, "optB86b-vdW": 3.35}, "Sc-rich": {"r²SCAN": 2.85, "PBEsol": 2.94, "RPBE": 2.53, "optB86b-vdW": 2.71}}, "binding energy of the lowest pair, eV": {"r²SCAN": -0.08, "PBEsol": -0.08, "RPBE": -0.08, "optB86b-vdW": -0.11}, "activation energy at a fixed concentration of vacancies, eV": {"r²SCAN": 1.99, "PBEsol": 2.0, "RPBE": 1.77, "optB86b-vdW": 1.9}, "r²SCAN binding energy of a pair 5.01 Å apart, eV": -0.11, "the path's highest hop that moves the guest": {"in which": "the guest moves 1.9 Å", "its top over the lowest pair, eV": {"r²SCAN": 1.91, "PBEsol": 1.92, "RPBE": 1.69, "optB86b-vdW": 1.79}}, "directions": "That barrier is for travel in all three dimensions.", "agreement": "r²SCAN, PBEsol, RPBE and optB86b-vdW put the migration barrier from 1.69 to 1.92 eV, a spread of 12% of r²SCAN's value."}, "rates": {"about": "Each is log₁₀ of a rate in s⁻¹, as ν exp(−E/kT) with that functional's energy. ν is 3.4 THz, the frequency in a sine-shaped well of the limiting hop's r²SCAN height, length and mass. That leaves out the entropy and the number of equivalent hops, which can add two or more decades, and an error of 0.1 eV is 0.75 decades at 400 °C.", "one pair's passages over the highest saddle": {"100 °C": {"r²SCAN": -13.3, "PBEsol": -13.4, "RPBE": -10.3, "optB86b-vdW": -11.7}, "400 °C": {"r²SCAN": -1.8, "PBEsol": -1.8, "RPBE": -0.1, "optB86b-vdW": -0.9}, "800 °C": {"r²SCAN": 3.6, "PBEsol": 3.5, "RPBE": 4.6, "optB86b-vdW": 4.1}}}, "the lowest form, in r²SCAN": {"form": "The guest is on a site of Al, 0.09 Å from its centre. Empty site: Al (4.0 Å from the guest).", "guest's nearest atoms' distances, Å": {"Al": [2.73, 2.73, 2.76, 2.77, 2.77, 2.77, 2.8, 2.8], "Sc": [2.87, 2.87, 3.0, 3.0]}, "guest's Bader charge, e": -3.51, "guest's Bader volume, Å³": 32.4, "guest's moment, μB": 0.0, "relaxation volume, Å³": -5.0, "atoms around the guest (x y z from it, Å)": "Al 1.89 0.00 1.97; Al 1.89 0.00 -1.97; Al -0.08 1.96 1.95; Al -0.08 -1.96 1.95; Al -0.08 1.96 -1.95; Al -0.08 -1.96 -1.95; Al -2.02 0.00 1.94; Al -2.02 0.00 -1.94; Sc 1.98 2.08 0.00; Sc 1.98 -2.08 0.00; Sc -2.17 2.08 0.00; Sc -2.17 -2.08 0.00"}, "the highest saddle, in r²SCAN": {"on a hop in which": "the guest moves 1.9 Å", "guest's nearest atoms' distances, Å": {"Al": [2.44, 2.44, 2.45, 2.63], "Sc": [2.93, 2.93, 3.13, 3.13]}, "guest's Bader charge, e": -3.37, "guest's Bader volume, Å³": 35.9, "guest's moment, μB": 0.0, "relaxation volume, Å³": 0.9, "atoms around the guest (x y z from it, Å)": "Al -2.23 0.12 0.98; Al 2.23 0.12 0.98; Al 0.00 2.26 0.94; Al 0.00 0.06 2.63; Sc -1.99 -1.88 -1.04; Sc 1.99 -1.88 -1.04; Sc -2.02 2.13 -1.08; Sc 2.03 2.13 -1.08"}, "path": {"about": "Energies here are r²SCAN's with the quicker settings, over form A, which is the lowest with the final ones. These hops can be repeated without end, and each round advances the guest by 2.36 Å along [1 -1 -1] on average.", "forms": {"A": {"energy, eV": 0.0, "form": "The guest is on a site of Al, 0.09 Å from its centre. Empty site: Al (4.0 Å from the guest)."}, "B": {"energy, eV": 0.01, "form": "The guest is on a site of Al, 0.02 Å from its centre. Empty site: Al (5.0 Å from the guest)."}, "C": {"energy, eV": 0.28, "form": "The guest is on a site of Al, 0.12 Å from its centre. Empty site: Al (3.0 Å from the guest)."}, "D": {"energy, eV": 1.76, "form": "The guest lies off the sites, 1.8 Å from the nearest. Empty sites: Al (1.8 Å from the guest), Al (1.8 Å from the guest)."}}, "hops": [{"from": "A", "to": "B", "in which": "an atom of Al moves 2.81 Å", "top, eV": 1.0}, {"from": "B", "to": "C", "in which": "an atom of Al moves 2.91 Å", "top, eV": 1.3}, {"from": "C", "to": "D", "in which": "the guest moves 1.9 Å", "top, eV": 1.94}, {"from": "D", "to": "C", "in which": "the guest moves 1.9 Å", "top, eV": 1.94}, {"from": "C", "to": "C", "in which": "an atom of Al moves 2.49 Å", "top, eV": 0.78}, {"from": "C", "to": "B", "in which": "an atom of Al moves 2.91 Å", "top, eV": 1.3}, {"from": "B", "to": "A", "in which": "an atom of Al moves 2.81 Å", "top, eV": 1.0}]}, "run_times": ["r²SCAN relaxation of the perfect supercell, in our DFT code (108 atoms): 33 s on 16 vCPUs (AMD EPYC).", "r²SCAN single points at the full cutoff, on the fine mesh with a search for lower electronic states, and on the coarse mesh, in our DFT code, 7 runs (107 to 108 atoms): 659 to 2,020 s each on 16 vCPUs (AMD EPYC, Intel Xeon).", "single points in PBEsol, RPBE, optB86b-vdW, in our DFT code, 4 runs (107 to 108 atoms): 122 to 667 s each on 8 vCPUs (AMD EPYC, Intel Xeon).", "relaxations of a reference crystal or molecule in each functional, in our DFT code, 8 runs (1 to 4 atoms): 6 to 34 s each on 8 vCPUs (AMD EPYC).", "a search for forms and paths with the learned potential PET-OMat-S 1.0, which only proposes structures (107 atoms): 642 s on 8 vCPUs (Intel Xeon).", "a stretch of the search for the lowest path, which is many r²SCAN relaxations and elastic bands, in our DFT code (107 atoms): 1,091 s on 16 vCPUs (AMD EPYC).", "a search for single sites' forms with the learned potential PET-OMat-S 1.0, which only proposes structures, 2 runs (107 to 108 atoms): 53 to 114 s each on 4 vCPUs (AMD EPYC, Intel Xeon).", "r²SCAN relaxations of one site, in our DFT code, 2 runs (107 to 108 atoms): 89 to 394 s each on 8 vCPUs (AMD EPYC, Intel Xeon)."]}